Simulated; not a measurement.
{"formula": "BaCuZn2F8", "space_group": "P-1", "property": "Bader charges", "method": {"name": "r²SCAN+U (U = 3 eV on Cu), with Bader's analysis of the density", "program": "our DFT code", "known_error": "In our tests on over 100 crystals, our DFT code's and VASP's mean charges of an element differed by 0.01 e in the median, and by about 0.3 e at most, in perchlorates, where our DFT code's match a calculation with all the electrons."}, "notes": ["A Bader charge is not an oxidation state: in a salt it's usually smaller, and in an alloy it also counts how the atoms share the space.", "Our own script averages the atoms' charges, and gives any maximum of the density on a bond between two like atoms of a non-metal or metalloid to those atoms.", "The remaining notes are on the crystal's structure and ground state.", "In our tests on five chlorides and bromides, the gap in r²SCAN with a U was up to 1.5 eV too narrow. We have tested no fluoride, whose gap may be several eV too narrow.", "r²SCAN+U can choose the wrong magnetic order, or give one to a crystal that really has none."], "caution": "The crystal's structure or ground state is in some doubt; see the notes after the results.", "values": {"mean_charges_e": {"Ba": 1.75, "Cu": 1.46, "Zn": 1.49, "F": -0.78}, "mean_basin_volumes_Å3": {"Ba": 25.1, "Cu": 9.2, "Zn": 10.3, "F": 14.6}}, "structure": {"cell": {"a": 4.571, "b": 5.036, "c": 7.61, "alpha": 85.36, "beta": 91.04, "gamma": 83.92}, "sites": [["Ba", "1a", 0, 0, 0], ["Cu", "1b", 0, 0, 0.5], ["Zn", "2i", 0.4667, 0.4555, 0.687], ["F", "2i", 0.1356, 0.7735, 0.3242], ["F", "2i", 0.1626, 0.7546, 0.7126], ["F", "2i", 0.349, 0.2807, 0.4785], ["F", "2i", 0.4406, 0.2719, 0.9152]], "relaxed_in": "r²SCAN+U (U = 3 eV on Cu)", "starting_structure": "a calculated one from the Alexandria database"}, "ground_state": {"method": "r²SCAN+U", "program": "our DFT code", "energy_above_hull_meV_per_atom": 99, "magnetic_order": "ferromagnetic", "kind_of_order_is_decided_in_this_method": false}, "notes_on_the_results": {"notes": ["The remaining notes are on the crystal's structure and ground state.", "The magnetic order is undecided, since the lowest states are too close to rank with confidence.", "The gap depends on the order: in r²SCAN+U and on the same k-points, another state, with opposed spins and no net moment, has a gap that is 0.06 eV wider."]}, "run_times": {"this_property": ["Our DFT code, r²SCAN+U single point with Bader charges (12 atoms, 256 k-points, spin-polarised): 42 s on 16 vCPUs (AMD EPYC)."]}}